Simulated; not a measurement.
{"formula": "LaAgIn3", "space_group": "C2/m", "property": "orbital make-up of the electronic states", "method": {"name": "r²SCAN, with Löwdin's projections of the states", "program": "our DFT code", "known_error": "In our tests on 61 crystals, our DFT code and VASP agreed within 0.05 eV on a centre and 1 point on a share nine times in ten, but another choice of orbitals often changes a share by 10 to 60% of itself, and typically moves a centre by 0.1 eV, or by 0.3 for an early metal's d and 0.7 for a metal's p."}, "notes": ["Our DFT code projects the states on free atoms' orbitals, made orthogonal by Löwdin's method, and our own script averages over energy, so counts and shares are approximate.", "A shell's centre is the mean energy of the middle 80% of its filled states, over all its element's atoms, and its marks are the means around their 10% and 90% points. Its count includes its share of the bonds, so a formally empty shell has one too.", "Energies are from the Fermi level, and states are counted down to −12 eV, or −17 for La 5d, In 5s and In 5p. A shell may have gaps between its marks, so its centre is a mean and needn't be a level. Weight in a distant band can pull a mark far out, and the centre too.", "Densities of states are of both spins, and are converged to about 5%, except beside narrow peaks and in dips. Those at the Fermi level are averaged over about 0.1 eV, so beside a steep edge they take in its tail.", "The rest of the states lies in shells that aren't named, such as most elements' outer s, or in no orbital, as between the atoms. Most metals' empty p shells aren't projected on, so their neighbours' counts and shares take in part of that weight.", "The d shell of La is wide enough to take in part of the neighbours' states, so its weight in the filled states and at the Fermi level can be too high.", "The f shell of La is empty in the free atom, so its count is mixed in from other states, and its weight in the filled states and at the Fermi level depends much on the projection.", "These states are calculated without spin–orbit coupling, which would split In 5p."], "structure": {"cell": {"a": 14.843, "b": 4.877, "c": 7.319, "beta": 104.26}, "sites": [["La", "4i", 0.1284, 0, 0.4614], ["Ag", "4i", 0.4816, 0, 0.3025], ["In", "4i", 0.0807, 0, 0.9111], ["In", "4i", 0.2851, 0, 0.204], ["In", "4i", 0.3442, 0, 0.8264]], "relaxed_in": "r²SCAN", "starting_structure": "a calculated one from the Alexandria database"}, "values": {"filled_shells": {"La 5d": {"electrons_per_atom": 2.3, "centre_eV": -1.99, "lower_mark_eV": -5.6, "upper_mark_eV": -0.3}, "La 4f": {"electrons_per_atom": 0.1, "centre_eV": -1.37, "lower_mark_eV": -4.6, "upper_mark_eV": -0.2}, "Ag 4d": {"electrons_per_atom": 9.8, "centre_eV": -5.06, "lower_mark_eV": -5.7, "upper_mark_eV": -4.1}, "In 5s": {"electrons_per_atom": 1.2, "centre_eV": -5.33, "lower_mark_eV": -8.3, "upper_mark_eV": -1.8}, "In 5p": {"electrons_per_atom": 2.0, "centre_eV": -2.87, "lower_mark_eV": -7.0, "upper_mark_eV": -0.6}}, "states_at_the_fermi_level_per_eV_per_atom": 0.39, "mean_states_per_eV_per_atom_in_ranges_from_the_fermi_level": {"−1.5 to 0 eV": 0.53, "−0.3 to 0 eV": 0.43, "0 to 0.3 eV": 0.38, "0 to 1.5 eV": 0.57}, "shares_at_the_fermi_level_percent": {"In 5p": 44, "La 5d": 34, "In 5s": 8, "La 4f": 5, "Ag 4d": 2, "the rest": 7}, "states_at_the_fermi_level_per_eV_per_atom_of_its_element": {"La 5d": 0.68, "La 4f": 0.094, "Ag 4d": 0.044, "In 5s": 0.052, "In 5p": 0.29}}, "ground_state": {"method": "r²SCAN", "program": "our DFT code", "energy_above_hull_meV_per_atom": 85, "magnetic_order": "none"}, "notes_on_the_results": {"notes": ["Within 1.5 eV of the Fermi level the density of states, per eV and atom and averaged over about 0.1 eV, is highest (1.05) at the upper end of that range. Within 1.5 eV of the Fermi level it is lowest (0.37) at +0.10 eV."]}, "run_times": {"this_property": ["Our DFT code, r²SCAN single point with density of states (10 atoms, 320 k-points, 1,960-point k-mesh for the density of states): 80 s on 16 vCPUs (Intel Xeon)."]}}